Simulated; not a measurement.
{"formula": "AgMn(SeO4)2", "space_group": "C2/m", "property": "dielectric response", "method": {"name": "r²SCAN finite displacements for the vibrations and the Born charges, by forces and Berry phases, and HSE06 perturbation theory for the electronic permittivity, at 0 K, in its magnetic order and averaged over that order's domains", "program": "dft", "known_error": "In our tests of this method on magnetic insulators in which HSE06 gave a value, most of them with a U, the electronic permittivity was typically 5% from the measured one (12 crystals, whose mean errors reached 10%), and the static one typically 7% (15, many measured at room temperature, whose mean errors reached 21%)."}, "notes": ["Perturbation theory here doesn't take r²SCAN with spin, so the electronic permittivity is HSE06's, on the same structure.", "The indices and the reflectance, at normal incidence, hold well below the gap and above the vibrations, and the polarisability is by Clausius and Mossotti's relation. A single permittivity is a mean over directions, and the single index and the reflectance follow from the mean electronic permittivity. The principal indices are listed lowest first, and the birefringence is their spread.", "Tensors have x along a and y in the plane of a and b, and a Born tensor is that of the atom at its site's listed position, with a row for each direction of the field. An element's sites are numbered in the structure's order.", "The listed frequencies are harmonic, at Γ and transverse, with each degenerate set given once, and a negative one is imaginary. Stability away from Γ wasn't calculated.", "The remaining notes are on the crystal's structure and ground state.", "r²SCAN can choose the wrong magnetic order, or give one to a crystal that really has none."], "caution": "Some of these results are doubtful; see the notes after them.", "values": {"static_permittivity": null, "electronic_permittivity": 3.59, "ionic_permittivity": null, "refractive_index": 1.89, "principal_refractive_indices": [1.854, 1.879, 1.947], "birefringence": 0.093, "reflectance_below_the_gap": 0.095, "electronic_polarisability_Å3_per_formula_unit": 17.8, "static_permittivity_tensor": null, "electronic_permittivity_tensor": [[3.79, 0, 0.02], [0, 3.53, 0], [0.02, 0, 3.44]], "born_charges_e": [{"site": "Ag", "mean": 1.41, "tensor": [[1.28, 0, 0.03], [0, 1.38, 0], [-0.05, 0, 1.58]]}, {"site": "Mn", "mean": 3.68, "tensor": [[4.39, 0, -1.01], [0, 3.81, 0], [1.18, 0, 2.85]]}, {"site": "Se", "mean": 4.01, "tensor": [[4.17, 0, 0.9], [0, 4.38, 0], [-0.02, 0, 3.49]]}, {"site": "O1", "mean": -1.8, "tensor": [[-3.07, 0, -1.28], [0, -0.86, 0], [-1.2, 0, -1.47]]}, {"site": "O2", "mean": -1.26, "tensor": [[-1.16, 0, 0.11], [0, -1.05, 0], [0.25, 0, -1.57]]}, {"site": "O3", "mean": -1.75, "tensor": [[-1.39, -0.92, 0.38], [-0.78, -2.53, 0.45], [0.2, 0.53, -1.33]]}], "infrared_active_frequencies_cm-1": [50, 77, 112, 113, 193, 210, 228, 233, 324, 340, 355, 385, 402, 513, 764, 784, 817, 913], "permittivity_that_each_adds": null, "other_optical_frequencies_cm-1": [-46, 88, 118, 155, 194, 276, 333, 335, 368, 396, 490, 711, 790, 836, 933], "highest_polar_longitudinal_frequency_cm-1": 949}, "structure": {"cell": {"a": 7.993, "b": 5.551, "c": 7.284, "beta": 93.92}, "sites": [["Ag", "2a", 0, 0, 0], ["Mn", "2c", 0, 0, 0.5], ["Se", "4i", 0.3682, 0, 0.7259], ["O", "4i", 0.2342, 0, 0.5383], ["O", "4i", 0.2853, 0, 0.9217], ["O", "8j", 0.0136, 0.2566, 0.2935]], "relaxed_in": "r²SCAN", "starting_structure": "a calculated one, made by putting other elements into a structure from the Materials Project or the Crystallography Open Database and relaxing it with the learned potential PET-OMat"}, "ground_state": {"method": "r²SCAN", "program": "dft", "energy_above_hull_meV_per_atom": 67, "magnetic_order": "antiferromagnetic"}, "notes_on_the_results": {"notes": ["The static permittivity is too unsure to count as a result. A vibration at Γ is imaginary, at 46i cm⁻¹, so in r²SCAN the crystal would distort, unless zero-point motion or heat holds it. The ions' response holds only at a minimum. Moving the atoms along the vibration at 46i cm⁻¹ would lower the space group to P-1. As calculated, the static permittivity would be 12.5 along b, and from 6.24 to 8.04 in the plane of a and c, with a mean of 8.91.", "The lowest optical vibration's kinetic energy is 70% O and 30% Se, and the highest one's 79% O and 21% Se.", "By site, the lowest vibration's kinetic energy is 62% O3 and 30% Se.", "Where the gap without exact exchange is narrow or closed, as it is here, HSE06's electronic permittivity can be far off.", "The structure's symmetry forbids piezoelectricity.", "A comparison in PBEsol, with a U of 3.9 eV on Mn, on the crystal relaxed again, gave no result. In PBEsol+U the least direct gap is only 0.15 eV, under our limit of 0.3 eV, below which the response to a field may not be converged. That relaxation, and any run in PBEsol with phonons or Berry phases, count in this record's times, but not in its values.", "The remaining notes are on the crystal's structure and ground state.", "Without a U, the gap in r²SCAN of a compound with moments on an open d shell can be several times too narrow."]}, "run_times": {"this_property": ["r²SCAN finite-difference Γ-point phonons with their ground state (24 atoms, 128 k-points, spin-polarised): 36 min on 16 vCPUs (AMD EPYC).", "r²SCAN single point with Berry-phase polarisation, 37 runs (24 atoms, 200 k-points, spin-polarised): 51 s to 1.7 min each on 16 vCPUs (AMD EPYC), summing to 50 min.", "HSE06 single point (24 atoms, 36 k-points, spin-polarised): 2.0 min on 16 vCPUs (AMD EPYC).", "HSE06 DFPT permittivity and Born charges with their ground state (24 atoms, 36 k-points, further k-points of its own for the field's response, spin-polarised): 18 min on 32 vCPUs (AMD EPYC).", "PBEsol+U single point, 4 runs (24 atoms, spin-polarised): from 12 s (40 k-points) to 38 s (192 k-points) on 16 vCPUs (AMD EPYC), summing to 95 s.", "PBEsol+U single point, 2 runs (24 atoms, 24 k-points, spin-polarised, light settings): 12 to 23 s each on 4 vCPUs (AMD EPYC).", "PBEsol+U search for the lowest filling of the orbitals, 2 runs (24 atoms, 12 k-points, spin-polarised, light settings): 10 to 12 s each on 4 vCPUs (AMD EPYC).", "PBEsol+U relaxation (24 atoms, 72 k-points, spin-polarised, 12 steps): 69 s on 16 vCPUs (AMD EPYC).", "PBEsol+U single point with band energies, 3 runs (24 atoms, 140 k-points, spin-polarised): from 30 s (bands at 15 k-points) to 61 s (bands at 234 k-points) on 16 vCPUs (AMD EPYC), summing to 2.2 min.", "Together these used 34 vCPU-hours."]}}